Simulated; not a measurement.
{"formula": "AgCuPtO4", "space_group": "Imma", "property": "magnetic ordering temperature, exchange couplings and magnons", "method": {"name": "r²SCAN linear response, with a classical Monte Carlo", "program": "The DFT code and UppASD 6.0.2"}, "notes": ["These values belong to the calculated collinear order, which may well not be the real one, and another order would have others.", "The spins are turned slightly, with all the electrons free to relax, and the energy is mapped on E = −Σ J e·e over pairs of unit vectors, so a positive J favours parallel spins.", "The response leaves out the U with which the crystal was relaxed.", "The Curie–Weiss temperature is much rougher than an ordering temperature, and can have the wrong sign where couplings compete.", "A coupling's neighbours are the number of such pairs that an atom of its first site has, on average.", "The values leave out spin–orbit coupling.", "The remaining notes are on the crystal's structure and ground state.", "r²SCAN+U can choose the wrong magnetic order, or give one to a crystal that really has none."], "caution": "Some of these results are doubtful; see the notes after them.", "structure": {"cell": {"a": 5.61, "b": 6.224, "c": 9.767}, "sites": [["Ag", "4e", 0, 0.25, 0.67], ["Cu", "4c", 0.25, 0.25, 0.25], ["Pt", "4a", 0, 0, 0], ["O", "8h", 0, 0.0453, 0.2027], ["O", "8i", 0.2254, 0.25, 0.9934]], "relaxed_in": "r²SCAN+U (U = 3 eV on Cu)", "starting_structure": "a calculated one from the Alexandria database"}, "values": {"curie_temperature_K": 84, "mean_field_temperature_K": 95, "curie_weiss_temperature_K": 95, "model_keeps_the_order": true, "magnon_bandwidth_meV": 211, "mean_spins_by_hirshfeld_partitioning_μB": {"Cu": 0.36}, "chief_couplings": [{"pair": "Cu–Cu", "distance_Å": 2.8, "neighbours": 2, "J_meV": 1.62}, {"pair": "Cu–Cu", "distance_Å": 5.61, "neighbours": 2, "J_meV": 1.89}, {"pair": "Cu–Cu", "distance_Å": 6.22, "neighbours": 2, "J_meV": 1.23}, {"pair": "Cu–Cu", "distance_Å": 6.43, "neighbours": 4, "J_meV": 2.27}, {"pair": "Cu–Cu", "distance_Å": 6.43, "neighbours": 4, "J_meV": -0.51}, {"pair": "Cu–Cu", "distance_Å": 6.83, "neighbours": 4, "J_meV": 0.59}, {"pair": "Cu–Cu", "distance_Å": 8.06, "neighbours": 8, "J_meV": 0.12}, {"pair": "Cu–Cu", "distance_Å": 8.41, "neighbours": 2, "J_meV": 0.41}]}, "ground_state": {"method": "r²SCAN+U", "program": "dft", "energy_above_hull_meV_per_atom": 25, "magnetic_order": "ferrimagnetic"}, "notes_on_the_results": {"notes": ["An oxide or a halide without a gap is often a false metal, whose couplings can be far from the real crystal's.", "In this calculation it is a metal. The moments on Ag (0.11 μB) and Pt (0.11 μB) count as induced, and not as spins. Induced moments are by Hirshfeld's partitioning. The spins of Cu are given the atoms' own moments, by Hirshfeld's partitioning, since the DFT code's figure for the moment that turns with each is much smaller, or of the other sign. The magnons depend on that choice, and are rough.", "All of one atom's couplings add up to: Cu +24.6 meV. The model fades them out between 12 and 24 Å, and each sum is of the faded ones, though the chief couplings are given whole.", "In the model this order is stable against every small turn, so no spiral, canting or other order lies lower.", "Moments this small change their size as they turn, which the model leaves out, so the temperatures may be wrong by a factor of two or more.", "The magnons are from linear spin-wave theory without anisotropy, and the stiffness D of ħω = Dq² is 10600 meV Å², the geometric mean of three principal values that run from 8000 to 13000. That is an exchange stiffness A of 2.0 pJ/m. The stiffness is for the crystal's own net moment, which is 0.11 times the sum of the model's spins. With the two so far apart, neither stiffness is given as a value. The higher magnons would be broadened by the electrons' spin flips. The model holds these small moments at a fixed size, so its magnons may be far off.", "The response is on a k-mesh of 600 points, with a smearing of 0.1 eV.", "A metal's distant couplings converge slowly. In our test on 142 metals of up to 16 atoms, by the force theorem, a k-mesh 1.5 times as fine, with the couplings faded out by 36 Å, changed the mean-field temperature by a median 1%. It changed those stiffnesses and magnon speeds that we would give as values by a median 3%, and one in ten by over 14%, and it reversed the order's stability against small turns in 9 of the metals.", "The remaining notes are on the crystal's structure and ground state.", "The crystal comes out as a metal with its U, which suits insulators: a U favours moments, and an order of charges or orbitals that would open a gap can be missed."]}, "run_times": {"this_property": ["r²SCAN single point (14 atoms, 5×5×5 k-mesh, spin-polarised, light settings): 22 s on 4 vCPUs (AMD EPYC).", "r²SCAN single point with exchange couplings (14 atoms, 600 k-points, spin-polarised): 4.2 min on 16 vCPUs (Intel Xeon).", "UppASD, classical Heisenberg Monte Carlo temperature scan with the model's ground state and spin waves (2 spins and 686 couplings per cell, supercells of some thousands of spins): 4.3 min on 2 vCPUs (AMD EPYC).", "Together these used 78 vCPU-minutes."]}}